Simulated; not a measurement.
{"formula": "La3Ir3Ga8", "space_group": "Immm", "property": "electric field gradients and quadrupole couplings", "method": {"name": "r²SCAN", "program": "dft", "known_error": "These runs use's own PAW data, which differ from the ground state's."}, "notes": ["The gradients are for atoms at rest. Vzz is the tensor's principal value of largest size. A coupling is the size of eQVzz/h, for the isotope's tabulated quadrupole moment Q (Stone, IAEA, INDC(NDS)-0833, 2021). A site's number counts its element's sites in the structure's order.", "Spin–orbit coupling is left out, which can move the gradients at and beside Ir. In our tests it moved some heavy elements' by next to nothing, and Bi's in Bi₂Se₃ by over half."], "caution": "Some of these results are doubtful; see the notes after them.", "values": {"sites": {"La1": {"Vzz_1e21_V_per_m2": -7.85, "asymmetry": 0.5, "isotope": "139La", "quadrupole_coupling_size_MHz": 39.1, "highest_NQR_line_MHz": 8.16}, "La2": {"Vzz_1e21_V_per_m2": 8.18, "asymmetry": 0.17, "isotope": "139La", "quadrupole_coupling_size_MHz": 40.7, "highest_NQR_line_MHz": 8.7}, "Ir1": {"Vzz_1e21_V_per_m2": 11.8, "asymmetry": 0.81, "Vzz_axis": "along a", "isotope": "191Ir", "quadrupole_coupling_size_MHz": 233, "highest_NQR_line_MHz": 129}, "Ir2": {"Vzz_1e21_V_per_m2": -9.47, "asymmetry": 0.76, "Vzz_axis": "along c", "isotope": "191Ir", "quadrupole_coupling_size_MHz": 187, "highest_NQR_line_MHz": 102}, "Ga1": {"Vzz_1e21_V_per_m2": 2.44, "asymmetry": 0.91, "isotope": "69Ga", "quadrupole_coupling_size_MHz": 10.1, "highest_NQR_line_MHz": 5.7}, "Ga2": {"Vzz_1e21_V_per_m2": -7.04, "asymmetry": 0.27, "isotope": "69Ga", "quadrupole_coupling_size_MHz": 29.1, "highest_NQR_line_MHz": 14.7}}}, "structure": {"cell": {"a": 4.309, "b": 10.014, "c": 12.56}, "sites": [["La", "2a", 0, 0, 0], ["La", "4i", 0, 0, 0.3267], ["Ir", "2d", 0.5, 0, 0.5], ["Ir", "4h", 0, 0.2225, 0.5], ["Ga", "8l", 0, 0.284, 0.1192], ["Ga", "8l", 0, 0.3642, 0.3304]], "relaxed_in": "r²SCAN", "starting_structure": "a calculated one from the Alexandria database"}, "ground_state": {"method": "r²SCAN", "program": "dft", "energy_above_hull_meV_per_atom": 89, "magnetic_order": "none"}, "notes_on_the_results": {"notes": ["By Löwdin's projections in the DFT code, Ir1's d orbitals hold 8.02 electrons, and dxy + dx²−y² − (dxz + dyz)/2 − dz² is −0.02, with z along the axis of Vzz; Ir2's d orbitals hold 8.07 electrons, and dxy + dx²−y² − (dxz + dyz)/2 − dz² is −0.02, with z along the axis of Vzz. These counts move charge from anions to cations, so they compare only between sites with like neighbours, and to about 0.03 electron. A positive imbalance makes Vzz more positive, but uneven p orbitals, which aren't counted, often outweigh it.", "The gradient at Ir1 and Ir2 is less sure than the known error says.", "At La1, La2, Ga1 and Ga2, a coarser mesh of k-points may change the gradient by up to a quarter, or by 0.04 × 10²¹ V/m² where it is small.", "Where the asymmetry is near 1, Vzz's sign and axis say little."]}, "run_times": {"this_property": ["r²SCAN single point with electric field gradients (14 atoms, 675 k-points): 3.9 min on 4 vCPUs (Intel Xeon).", "r²SCAN single point with electric field gradients on a coarser k-mesh as a check (14 atoms, 324 k-points): 36 s on 4 vCPUs (Intel Xeon).", "r²SCAN single point (14 atoms, 324 k-points): 57 s on 16 vCPUs (Intel Xeon).", "Together these used 33 vCPU-minutes."]}}